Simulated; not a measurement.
{"series": "Core levels after adsorption of SiH3(NMe2) on hydroxylated HfO₂", "what_changes": "its form and face", "about": "These values are gathered from the members' own records, and the series may have further members that aren't given here. A pair of members is compared in the methods that have both. The methods disagree on it if two put it in opposite orders, each by more than any stated margin, and it's otherwise too close to tell if one is within that margin. Signs are counted likewise. A percentage is null where the mean size is within the margin. Agreement between methods doesn't show that they're right.", "quantities": [{"quantity": "Si 2p3/2 binding energy from the clean face's vacuum level, in eV", "methods_and_checks": ["Plane-wave PAW DFT in VASP 6.6.1, as the difference of total energies with and without a core hole, corrected on a surface for the hole's periodic images. Each functional takes the same structure, which r²SCAN+rVV10 in our DFT code relaxed, mostly from a learned potential's proposal. Each element's binding energies are tied to one measured line, so the functionals' agreement on their size shows little, and it's their changes between members that test them. The runs have a frozen core, and on our test molecules r²SCAN's 2p shifts of Al, Si, P and S were on average 6 to 7% larger than all-electron PySCF's, by up to 0.6 eV, and some metals' were off by as large a share or more. A small shift whose initial- and final-state parts nearly cancel can be off by a larger one. A member with unlike atoms of an element gives the sort that its note names. Unless the quantity names an element, that atom can be of another element from one member to the next, as the one that binds comes first. Outside metals each face has its own zero, its vacuum level, so a change of binding energy between faces includes that of their potentials, and spectra wouldn't show it as it stands. Members can differ in their site and coverage, and their own records have the known errors."], "members": [{"member": "hydroxylated monoclinic HfO₂(-111), with 2.3 terminal OH and 2.3 bridging OH per nm²", "note": "2p3/2 of Si in SiH3(NMe2), bonded to 3 H and N, and to 2 O of the surface; its sort is unchecked against measurements", "r²SCAN": 106.23, "HSE06": 106.32, "PBEsol": 106.09}, {"member": "amorphous HfO₂ with 6.7 OH per nm²", "note": "2p3/2 of Si in SiH3(NMe2), bonded to 3 H and N; its sort is unchecked against measurements", "r²SCAN": 105.93, "HSE06": 105.98, "PBEsol": 105.82}], "agreement": {"margin": 0.1, "all methods": {"on_each_member's_sign": {"agree": 2, "disagree": 0}, "on_each_pair's_order": {"agree": 1, "disagree": 0}}, "HSE06 against r²SCAN": {"on_each_member's_sign": {"agree": 2, "disagree": 0}, "on_each_pair's_order": {"agree": 1, "disagree": 0}, "mean_difference": 0.07, "mean_absolute_difference_as_percent_of_the_mean_size": 0.1, "mean_absolute_difference_in_changes_between_members_as_percent_of_their_mean_size": 13.3}, "PBEsol against r²SCAN": {"on_each_member's_sign": {"agree": 2, "disagree": 0}, "on_each_pair's_order": {"agree": 1, "disagree": 0}, "mean_difference": -0.125, "mean_absolute_difference_as_percent_of_the_mean_size": 0.1, "mean_absolute_difference_in_changes_between_members_as_percent_of_their_mean_size": 10.0}}}, {"quantity": "shift from free SiH3(NMe2)'s Si bonded to 3 H and N, in eV", "methods_and_checks": ["Plane-wave PAW DFT in VASP 6.6.1, as the difference of total energies with and without a core hole, corrected on a surface for the hole's periodic images. Each functional takes the same structure, which r²SCAN+rVV10 in our DFT code relaxed, mostly from a learned potential's proposal. Each element's binding energies are tied to one measured line, so the functionals' agreement on their size shows little, and it's their changes between members that test them. The runs have a frozen core, and on our test molecules r²SCAN's 2p shifts of Al, Si, P and S were on average 6 to 7% larger than all-electron PySCF's, by up to 0.6 eV, and some metals' were off by as large a share or more. A small shift whose initial- and final-state parts nearly cancel can be off by a larger one. A member with unlike atoms of an element gives the sort that its note names. Unless the quantity names an element, that atom can be of another element from one member to the next, as the one that binds comes first. Outside metals each face has its own zero, its vacuum level, so a change of binding energy between faces includes that of their potentials, and spectra wouldn't show it as it stands. Members can differ in their site and coverage, and their own records have the known errors."], "members": [{"member": "hydroxylated monoclinic HfO₂(-111), with 2.3 terminal OH and 2.3 bridging OH per nm²", "note": "2p3/2 of Si in SiH3(NMe2), bonded to 3 H and N, and to 2 O of the surface; counted from free SiH3(NMe2)'s Si bonded to 3 H and N; its sort is unchecked against measurements", "r²SCAN": -0.48, "HSE06": -0.41, "PBEsol": -0.59}, {"member": "amorphous HfO₂ with 6.7 OH per nm²", "note": "2p3/2 of Si in SiH3(NMe2), bonded to 3 H and N; counted from free SiH3(NMe2)'s Si bonded to 3 H and N; its sort is unchecked against measurements", "r²SCAN": -0.78, "HSE06": -0.75, "PBEsol": -0.86}], "agreement": {"margin": 0.1, "all methods": {"on_each_member's_sign": {"agree": 2, "disagree": 0}, "on_each_pair's_order": {"agree": 1, "disagree": 0}}, "HSE06 against r²SCAN": {"on_each_member's_sign": {"agree": 2, "disagree": 0}, "on_each_pair's_order": {"agree": 1, "disagree": 0}, "mean_difference": 0.05, "mean_absolute_difference_as_percent_of_the_mean_size": 7.9, "mean_absolute_difference_in_changes_between_members_as_percent_of_their_mean_size": 13.3}, "PBEsol against r²SCAN": {"on_each_member's_sign": {"agree": 2, "disagree": 0}, "on_each_pair's_order": {"agree": 1, "disagree": 0}, "mean_difference": -0.095, "mean_absolute_difference_as_percent_of_the_mean_size": 15.1, "mean_absolute_difference_in_changes_between_members_as_percent_of_their_mean_size": 10.0}}}, {"quantity": "N 1s binding energy from the clean face's vacuum level, in eV", "methods_and_checks": ["Plane-wave PAW DFT in VASP 6.6.1, as the difference of total energies with and without a core hole, corrected on a surface for the hole's periodic images. Each functional takes the same structure, which r²SCAN+rVV10 in our DFT code relaxed, mostly from a learned potential's proposal. Each element's binding energies are tied to one measured line, so the functionals' agreement on their size shows little, and it's their changes between members that test them. The runs have a frozen core, and on our test molecules r²SCAN's 2p shifts of Al, Si, P and S were on average 6 to 7% larger than all-electron PySCF's, by up to 0.6 eV, and some metals' were off by as large a share or more. A small shift whose initial- and final-state parts nearly cancel can be off by a larger one. A member with unlike atoms of an element gives the sort that its note names. Unless the quantity names an element, that atom can be of another element from one member to the next, as the one that binds comes first. Outside metals each face has its own zero, its vacuum level, so a change of binding energy between faces includes that of their potentials, and spectra wouldn't show it as it stands. Members can differ in their site and coverage, and their own records have the known errors."], "members": [{"member": "hydroxylated monoclinic HfO₂(-111), with 2.3 terminal OH and 2.3 bridging OH per nm²", "note": "1s of N in SiH3(NMe2), bonded to 2 C and Si, and to Hf of the surface; its sort is unchecked against measurements", "r²SCAN": 403.27, "HSE06": 403.37, "PBEsol": 403.43}, {"member": "amorphous HfO₂ with 6.7 OH per nm²", "note": "1s of N in SiH3(NMe2), bonded to 2 C and Si, and to Hf of the surface; its sort is unchecked against measurements", "r²SCAN": 403.88, "HSE06": 403.96, "PBEsol": 403.96}], "agreement": {"margin": 0.1, "all methods": {"on_each_member's_sign": {"agree": 2, "disagree": 0}, "on_each_pair's_order": {"agree": 1, "disagree": 0}}, "HSE06 against r²SCAN": {"on_each_member's_sign": {"agree": 2, "disagree": 0}, "on_each_pair's_order": {"agree": 1, "disagree": 0}, "mean_difference": 0.09, "mean_absolute_difference_as_percent_of_the_mean_size": 0.0, "mean_absolute_difference_in_changes_between_members_as_percent_of_their_mean_size": 3.3}, "PBEsol against r²SCAN": {"on_each_member's_sign": {"agree": 2, "disagree": 0}, "on_each_pair's_order": {"agree": 1, "disagree": 0}, "mean_difference": 0.12, "mean_absolute_difference_as_percent_of_the_mean_size": 0.0, "mean_absolute_difference_in_changes_between_members_as_percent_of_their_mean_size": 13.1}}}, {"quantity": "shift from free SiH3(NMe2)'s N bonded to 2 C and Si, in eV", "methods_and_checks": ["Plane-wave PAW DFT in VASP 6.6.1, as the difference of total energies with and without a core hole, corrected on a surface for the hole's periodic images. Each functional takes the same structure, which r²SCAN+rVV10 in our DFT code relaxed, mostly from a learned potential's proposal. Each element's binding energies are tied to one measured line, so the functionals' agreement on their size shows little, and it's their changes between members that test them. The runs have a frozen core, and on our test molecules r²SCAN's 2p shifts of Al, Si, P and S were on average 6 to 7% larger than all-electron PySCF's, by up to 0.6 eV, and some metals' were off by as large a share or more. A small shift whose initial- and final-state parts nearly cancel can be off by a larger one. A member with unlike atoms of an element gives the sort that its note names. Unless the quantity names an element, that atom can be of another element from one member to the next, as the one that binds comes first. Outside metals each face has its own zero, its vacuum level, so a change of binding energy between faces includes that of their potentials, and spectra wouldn't show it as it stands. Members can differ in their site and coverage, and their own records have the known errors."], "members": [{"member": "hydroxylated monoclinic HfO₂(-111), with 2.3 terminal OH and 2.3 bridging OH per nm²", "note": "1s of N in SiH3(NMe2), bonded to 2 C and Si, and to Hf of the surface; counted from free SiH3(NMe2)'s N bonded to 2 C and Si; its sort is unchecked against measurements", "r²SCAN": -1.07, "HSE06": -1.0, "PBEsol": -1.07}, {"member": "amorphous HfO₂ with 6.7 OH per nm²", "note": "1s of N in SiH3(NMe2), bonded to 2 C and Si, and to Hf of the surface; counted from free SiH3(NMe2)'s N bonded to 2 C and Si; its sort is unchecked against measurements", "r²SCAN": -0.46, "HSE06": -0.41, "PBEsol": -0.55}], "agreement": {"margin": 0.1, "all methods": {"on_each_member's_sign": {"agree": 2, "disagree": 0}, "on_each_pair's_order": {"agree": 1, "disagree": 0}}, "HSE06 against r²SCAN": {"on_each_member's_sign": {"agree": 2, "disagree": 0}, "on_each_pair's_order": {"agree": 1, "disagree": 0}, "mean_difference": 0.06, "mean_absolute_difference_as_percent_of_the_mean_size": 7.8, "mean_absolute_difference_in_changes_between_members_as_percent_of_their_mean_size": 3.3}, "PBEsol against r²SCAN": {"on_each_member's_sign": {"agree": 2, "disagree": 0}, "on_each_pair's_order": {"agree": 1, "disagree": 0}, "mean_difference": -0.045, "mean_absolute_difference_as_percent_of_the_mean_size": 5.9, "mean_absolute_difference_in_changes_between_members_as_percent_of_their_mean_size": 14.8}}}, {"quantity": "C 1s binding energy from the clean face's vacuum level, in eV", "methods_and_checks": ["Plane-wave PAW DFT in VASP 6.6.1, as the difference of total energies with and without a core hole, corrected on a surface for the hole's periodic images. Each functional takes the same structure, which r²SCAN+rVV10 in our DFT code relaxed, mostly from a learned potential's proposal. Each element's binding energies are tied to one measured line, so the functionals' agreement on their size shows little, and it's their changes between members that test them. The runs have a frozen core, and on our test molecules r²SCAN's 2p shifts of Al, Si, P and S were on average 6 to 7% larger than all-electron PySCF's, by up to 0.6 eV, and some metals' were off by as large a share or more. A small shift whose initial- and final-state parts nearly cancel can be off by a larger one. A member with unlike atoms of an element gives the sort that its note names. Unless the quantity names an element, that atom can be of another element from one member to the next, as the one that binds comes first. Outside metals each face has its own zero, its vacuum level, so a change of binding energy between faces includes that of their potentials, and spectra wouldn't show it as it stands. Members can differ in their site and coverage, and their own records have the known errors."], "members": [{"member": "hydroxylated monoclinic HfO₂(-111), with 2.3 terminal OH and 2.3 bridging OH per nm²", "note": "1s of C in SiH3(NMe2), bonded to 3 H and N; its sort is unchecked against measurements", "r²SCAN": 289.87, "HSE06": 289.92, "PBEsol": 289.85}, {"member": "amorphous HfO₂ with 6.7 OH per nm²", "note": "1s of C in SiH3(NMe2), bonded to 3 H and N; its sort is unchecked against measurements", "r²SCAN": 290.48, "HSE06": 290.53, "PBEsol": 290.38}], "agreement": {"margin": 0.1, "all methods": {"on_each_member's_sign": {"agree": 2, "disagree": 0}, "on_each_pair's_order": {"agree": 1, "disagree": 0}}, "HSE06 against r²SCAN": {"on_each_member's_sign": {"agree": 2, "disagree": 0}, "on_each_pair's_order": {"agree": 1, "disagree": 0}, "mean_difference": 0.05, "mean_absolute_difference_as_percent_of_the_mean_size": 0.0, "mean_absolute_difference_in_changes_between_members_as_percent_of_their_mean_size": 0.0}, "PBEsol against r²SCAN": {"on_each_member's_sign": {"agree": 2, "disagree": 0}, "on_each_pair's_order": {"agree": 1, "disagree": 0}, "mean_difference": -0.06, "mean_absolute_difference_as_percent_of_the_mean_size": 0.0, "mean_absolute_difference_in_changes_between_members_as_percent_of_their_mean_size": 13.1}}}, {"quantity": "shift from free SiH3(NMe2)'s C bonded to 3 H and N, in eV", "methods_and_checks": ["Plane-wave PAW DFT in VASP 6.6.1, as the difference of total energies with and without a core hole, corrected on a surface for the hole's periodic images. Each functional takes the same structure, which r²SCAN+rVV10 in our DFT code relaxed, mostly from a learned potential's proposal. Each element's binding energies are tied to one measured line, so the functionals' agreement on their size shows little, and it's their changes between members that test them. The runs have a frozen core, and on our test molecules r²SCAN's 2p shifts of Al, Si, P and S were on average 6 to 7% larger than all-electron PySCF's, by up to 0.6 eV, and some metals' were off by as large a share or more. A small shift whose initial- and final-state parts nearly cancel can be off by a larger one. A member with unlike atoms of an element gives the sort that its note names. Unless the quantity names an element, that atom can be of another element from one member to the next, as the one that binds comes first. Outside metals each face has its own zero, its vacuum level, so a change of binding energy between faces includes that of their potentials, and spectra wouldn't show it as it stands. Members can differ in their site and coverage, and their own records have the known errors."], "members": [{"member": "hydroxylated monoclinic HfO₂(-111), with 2.3 terminal OH and 2.3 bridging OH per nm²", "note": "1s of C in SiH3(NMe2), bonded to 3 H and N; counted from free SiH3(NMe2)'s C bonded to 3 H and N; its sort is unchecked against measurements", "r²SCAN": -1.67, "HSE06": -1.64, "PBEsol": -1.68}, {"member": "amorphous HfO₂ with 6.7 OH per nm²", "note": "1s of C in SiH3(NMe2), bonded to 3 H and N; counted from free SiH3(NMe2)'s C bonded to 3 H and N; its sort is unchecked against measurements", "r²SCAN": -1.07, "HSE06": -1.03, "PBEsol": -1.15}], "agreement": {"margin": 0.1, "all methods": {"on_each_member's_sign": {"agree": 2, "disagree": 0}, "on_each_pair's_order": {"agree": 1, "disagree": 0}}, "HSE06 against r²SCAN": {"on_each_member's_sign": {"agree": 2, "disagree": 0}, "on_each_pair's_order": {"agree": 1, "disagree": 0}, "mean_difference": 0.035, "mean_absolute_difference_as_percent_of_the_mean_size": 2.6, "mean_absolute_difference_in_changes_between_members_as_percent_of_their_mean_size": 1.7}, "PBEsol against r²SCAN": {"on_each_member's_sign": {"agree": 2, "disagree": 0}, "on_each_pair's_order": {"agree": 1, "disagree": 0}, "mean_difference": -0.045, "mean_absolute_difference_as_percent_of_the_mean_size": 3.3, "mean_absolute_difference_in_changes_between_members_as_percent_of_their_mean_size": 11.7}}}, {"quantity": "shift from the substrate's own line, of a surface atom that the species has changed, in eV", "methods_and_checks": ["Plane-wave PAW DFT in VASP 6.6.1, as the difference of total energies with and without a core hole, corrected on a surface for the hole's periodic images. Each functional takes the same structure, which r²SCAN+rVV10 in our DFT code relaxed, mostly from a learned potential's proposal. Each element's binding energies are tied to one measured line, so the functionals' agreement on their size shows little, and it's their changes between members that test them. The runs have a frozen core, and on our test molecules r²SCAN's 2p shifts of Al, Si, P and S were on average 6 to 7% larger than all-electron PySCF's, by up to 0.6 eV, and some metals' were off by as large a share or more. A small shift whose initial- and final-state parts nearly cancel can be off by a larger one. A member with unlike atoms of an element gives the sort that its note names. Unless the quantity names an element, that atom can be of another element from one member to the next, as the one that binds comes first. Outside metals each face has its own zero, its vacuum level, so a change of binding energy between faces includes that of their potentials, and spectra wouldn't show it as it stands. Members can differ in their site and coverage, and their own records have the known errors."], "members": [{"member": "hydroxylated monoclinic HfO₂(-111), with 2.3 terminal OH and 2.3 bridging OH per nm²", "note": "4f7/2 of surface Hf bonded to 6 O, and to N of the species; its sort is unchecked against measurements", "r²SCAN": 0.1, "HSE06": 0.12, "PBEsol": 0.1}, {"member": "amorphous HfO₂ with 6.7 OH per nm²", "note": "4f7/2 of surface Hf bonded to 6 O, and to N of the species; its sort is unchecked against measurements", "r²SCAN": 0.24, "HSE06": 0.26, "PBEsol": 0.21}], "agreement": {"margin": 0.1, "all methods": {"on_each_member's_sign": {"agree": 1, "disagree": 0, "too_close_to_tell": 1}, "on_each_pair's_order": {"agree": 1, "disagree": 0}}, "HSE06 against r²SCAN": {"on_each_member's_sign": {"agree": 1, "disagree": 0, "too_close_to_tell": 1}, "on_each_pair's_order": {"agree": 1, "disagree": 0}, "mean_difference": 0.02, "mean_absolute_difference_as_percent_of_the_mean_size": 11.8, "mean_absolute_difference_in_changes_between_members_as_percent_of_their_mean_size": 0.0}, "PBEsol against r²SCAN": {"on_each_member's_sign": {"agree": 1, "disagree": 0, "too_close_to_tell": 1}, "on_each_pair's_order": {"agree": 1, "disagree": 0}, "mean_difference": -0.015, "mean_absolute_difference_as_percent_of_the_mean_size": 8.8, "mean_absolute_difference_in_changes_between_members_as_percent_of_their_mean_size": 21.4}}}]}